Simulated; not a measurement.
{"formula": "NaBe2GaCl6", "space_group": "C2/c", "property": "spin–orbit splittings at the band edges", "method": {"name": "r²SCAN with spin–orbit coupling", "program": "dft", "known_error": "In our tests on 11 semiconductors with no atom heavier than tellurium, r²SCAN's split-off energies were typically 5% under the measured ones (in Carrier and Wei, arXiv:cond-mat/0403409), while its gaps are usually too narrow, and its spin splittings have had only one test against measurement (Sakano et al., arXiv:1205.3005)."}, "notes": ["The bands, and so the gap, were made self-consistent with spin–orbit coupling, with no atom moved.", "The crystal has an inversion, which with time reversal keeps every level twofold, so no band's spins are split.", "Coordinates of k are in the reciprocal axes of the conventional cell.", "The remaining notes are on the crystal's structure and ground state.", "The gap of a halide in r²SCAN is typically 25 to 35% too narrow, by our tests."], "values": {"r²SCAN_gap_without_the_coupling_eV": 4.64, "r²SCAN_gap_with_the_coupling_eV": 4.63, "valence_top_at": "near k = (0, 0.75, 0)", "conduction_bottom_at": "near k = (0.5, 0, −0.12)", "valence_spin_splitting_meV": 0, "valence_spin_splitting_coefficient_α_eV_Å": 0, "conduction_spin_splitting_meV": 0, "conduction_spin_splitting_coefficient_α_eV_Å": 0}, "structure": {"cell": {"a": 12.505, "b": 11.507, "c": 6.54, "beta": 105.52}, "sites": [["Na", "4e", 0, 0.1045, 0.25], ["Be", "8f", 0.2136, 0.4138, 0.2533], ["Ga", "4e", 0, 0.6959, 0.25], ["Cl", "8f", 0.1213, 0.0852, 0.6653], ["Cl", "8f", 0.1509, 0.2575, 0.1694], ["Cl", "8f", 0.1485, 0.4688, 0.504]], "relaxed_in": "r²SCAN", "starting_structure": "a calculated one from the Alexandria database"}, "ground_state": {"method": "r²SCAN", "program": "dft", "energy_above_hull_meV_per_atom": 63, "magnetic_order": "none"}, "notes_on_the_results": {"notes": ["Without the coupling, neither edge is a threefold level that lies clear of the other bands, so no split-off energy is given."]}, "run_times": {"this_property": ["r²SCAN+SOC single point with band energies (20 atoms, 24 k-points, with a search for the band edges over many further k-points): 9 s on 16 vCPUs (AMD EPYC)."]}}